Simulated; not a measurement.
{"formula": "Sr(OH)2", "space_group": "Pnma", "property": "Seebeck coefficient against doping and temperature", "of": {"carriers": "holes"}, "method": {"name": "Boltzmann equation at a constant relaxation time, on r²SCAN's bands with spin–orbit coupling", "program": "Our DFT code and BoltzTraP2 26.3.1", "known_error": "In our only tests with gaps over 1 eV in r²SCAN, on three oxides and TiCoSb, whose gaps reach 2.2 eV, it fell short of all 14 measured coefficients, typically by a third. Our checks add no k-points between the lines that a note describes, so a value can occasionally be off by several times what they show, above all where many bands cross near an edge, as in a supercell."}, "notes": ["Each mass is that of one parabolic band with as many holes and the same conductivity or Seebeck coefficient.", "While one sign of carrier conducts, the coefficient depends on how the relaxation time changes with energy, and not on its length. The second set of values has scattering in proportion to the density of states, which in doped crystals missed measurements by more, nearly always falling short, and sometimes had the wrong sign.", "Doping only moves the Fermi level in the static crystal's bands, which is crude at 10²¹ per cm³. Phonon drag and polarons are left out, and whether the crystal can be so doped or so heated isn't calculated.", "The remaining notes are on the crystal's structure and ground state.", "The gap in r²SCAN is typically 20 to 30% too narrow, by our tests."], "caution": "Some of these results are doubtful; see the notes after them.", "structure": {"cell": {"a": 9.833, "b": 3.915, "c": 6.041}, "sites": [["Sr", "4c", 0.1602, 0.25, 0.102], ["O", "4c", 0.3737, 0.25, 0.8706], ["O", "4c", 0.3939, 0.25, 0.3473], ["H", "4c", 0.4093, 0.25, 0.1885], ["H", "4c", 0.4717, 0.25, 0.8718]], "relaxed_in": "r²SCAN", "starting_structure": "a calculated one from the Materials Project"}, "values": {"net_doping_per_cm3": [1e+18, 1e+19, 1e+20, 1e+21], "seebeck_coefficient_microvolt_per_K": {"300 K": [717, 518, 320, 130], "600 K": [795, 596, 399, 206], "900 K": [846, 647, 449, 254]}, "seebeck_coefficient_with_scattering_by_density_of_states_microvolt_per_K": {"300 K": [695, 496, 298, 99], "600 K": [751, 552, 354, 156], "900 K": [794, 596, 398, 201]}, "seebeck_coefficient_by_axis_microvolt_per_K": {"a": {"300 K": [763, 565, 377, 266], "600 K": [929, 731, 533, 334], "900 K": [943, 745, 546, 345]}, "b": {"300 K": [712, 513, 315, 121], "600 K": [782, 584, 385, 191], "900 K": [829, 631, 433, 237]}, "c": {"300 K": [721, 522, 324, 133], "600 K": [794, 596, 398, 204], "900 K": [844, 645, 447, 252]}}, "conductivity_over_relaxation_time_1e18_per_ohm_m_s": {"300 K": [0.0067, 0.067, 0.66, 6.1], "600 K": [0.005, 0.05, 0.49, 4.6], "900 K": [0.0037, 0.037, 0.37, 3.5]}, "conductivity_over_relaxation_time_by_axis_1e18_per_ohm_m_s": {"a": {"300 K": [0.0004, 0.004, 0.039, 0.4], "600 K": [0.00076, 0.0076, 0.077, 0.86], "900 K": [0.00098, 0.0098, 0.098, 1.0]}, "b": {"300 K": [0.011, 0.11, 1.1, 9.5], "600 K": [0.0074, 0.074, 0.74, 6.6], "900 K": [0.0052, 0.052, 0.51, 4.7]}, "c": {"300 K": [0.0089, 0.089, 0.89, 8.4], "600 K": [0.0068, 0.068, 0.67, 6.2], "900 K": [0.005, 0.05, 0.5, 4.7]}}, "fermi_level_below_the_valence_band_top_eV": {"300 K": [-0.16, -0.1, -0.04, 0.04], "600 K": [-0.37, -0.25, -0.13, 0.0], "900 K": [-0.61, -0.43, -0.25, -0.07]}, "conductivity_mass_in_electron_masses": {"300 K": [4.2, 4.2, 4.3, 4.6], "600 K": [5.6, 5.6, 5.7, 6.2], "900 K": [7.6, 7.6, 7.6, 8.1]}, "seebeck_mass_in_electron_masses": {"300 K": [5.6, 5.6, 5.6, 5.0], "600 K": [5.2, 5.2, 5.1, 5.1], "900 K": [5.1, 5.1, 5.1, 5.1]}, "highest_power_factor_over_relaxation_time_1e10_W_per_m_K2_s": {"300 K": 11, "600 K": 19, "900 K": 22}, "doping_at_that_power_factor_per_cm3": {"300 K": 6e+20, "600 K": 1e+21, "900 K": 1e+21}, "seebeck_coefficient_at_that_power_factor_microvolt_per_K": {"300 K": 172, "600 K": 206, "900 K": 254}, "gap_of_these_bands_eV": 4.78}, "ground_state": {"method": "r²SCAN", "program": "our DFT code", "energy_above_hull_meV_per_atom": 0, "magnetic_order": "none"}, "notes_on_the_results": {"notes": ["The bands have a gap of 4.78 eV, against a gap of 4.78 eV without spin–orbit coupling.", "Within 0.3 eV of their top, the valence bands have maxima at the zone-boundary point k = (0, 0, 0.5) (one valley, shared by 2 bands), at a point near k = (0.5, 0.33, 0) (2 valleys, 0.15 eV lower), at the zone-boundary point k = (0.5, 0.5, 0) (one valley, 0.21 eV lower), at the zone-boundary point k = (0.5, 0.5, 0) (one valley, 0.23 eV lower) and further off at other points. Here k is in the reciprocal axes of the conventional cell. Valleys with a barrier of under 15 meV between them count as one. Where two bands cross, the interpolation can make the crossing look like a valley.", "The sums count the calculated bands' states within 1.2 eV of the band edges, with BoltzTraP2's limit on the Fermi function's argument (fd._FD_XMAX) set to 60. For the second set, our script finds the mean squared velocity at each energy in bins of 0.005 meV, on up to eight randomly shifted k-meshes.", "BoltzTraP2 interpolated the bands from 316 k-points that symmetry leaves distinct, and misses further points near the edges by about 1 meV. The crystal's lattice planes lie up to 9.8 Å apart, so each k-point near a band edge was put on a line of 12 across the zone, at right angles to those planes. As a check, the sums were repeated with lines of half as many, and with a Fourier series that is smoother from one line to the next, each time with other random shifts. That changes the given tables of Seebeck coefficients and conductivities by 5% or less, with a coefficient's size taken as at least 86 μV/K and at most 500.", "The values without an axis are for grains of all orientations side by side. It can conduct under 5% as well along a as it does at best, so the coefficient there is of little use.", "The highest power factor is sought among the dopings of 10¹⁷ to 10²¹ per cm³ that give the coefficient the carriers' own sign, and leave the Fermi level within 0.5 eV of the gap. At 600 and 900 K it is still rising at one of those limits.", "The remaining notes are on the crystal's structure and ground state.", "An estimate puts this formula's other structure higher. It rests on a stored DFT result in ABINIT's r²SCAN, shifted by a fit to the scale of our DFT code's r²SCAN. Only the shift depends on a structure that a learned potential relaxed."]}, "run_times": {"this_property": ["Our DFT code, r²SCAN+SOC single point with band energies, 3 runs (20 atoms, 40 k-points): from 14 s (bands at 40 k-points) to 22 s (bands at 82 k-points) on 16 vCPUs (Intel Xeon), summing to 56 s.", "Our DFT code, r²SCAN+SOC single point with band energies (20 atoms, 40 k-points, bands at 211 k-points): 71 s on 16 vCPUs (Intel Xeon).", "BoltzTraP2, band interpolation and Boltzmann transport, 3 runs (20 atoms, 18 bands): from 16 s to 18 s (both of those: 316 irreducible k-points) on 4 vCPUs (AMD EPYC), summing to 51 s.", "BoltzTraP2, band interpolation and search for valleys (20 atoms, 18 bands, 111 irreducible k-points): 2 s on 4 vCPUs (Intel Xeon).", "Together these used 37 vCPU-minutes."]}}